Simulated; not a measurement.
{"property": "core-level binding energies and their shifts (XPS)", "surface": "α-cristobalite SiO₂(101) with 4.9 single silanols per nm²", "species": "What this step leaves on the surface.", "step": "Co-reactant's ligand exchange, on α-cristobalite SiO₂(101) with 4.9 single silanols per nm²: first Mo(NtBu)₂(NMe₂)₂ binds at O–H and loses NMe₂ as HNMe₂; and in this step H₂O replaces the grafted group's NMe₂ with OH, releasing HNMe₂", "equation": "O–Mo(NtBu)₂(NMe₂)* + H₂O → O–Mo(NtBu)₂(OH)* + HNMe₂", "notation": "A star marks what is bound to the surface. The atoms before a grafted atom count the surface's hydrogens that its ligands have taken, and it may be bonded to more. NtBu is tert-butylimido and NMe₂ is dimethylamido.", "molecules": ["Mo(NtBu)₂(NMe₂)₂, bis(tert-butylimido)bis(dimethylamido)molybdenum", "H₂O, water", "HNMe₂, dimethylamine"], "structure_from": "r²SCAN+rVV10 in our DFT code relaxed it, after a search with a learned potential. In that functional the step's energy is -0.03 eV, where a negative one is downhill. That doesn't show that the step occurs, and the product may have lower forms.", "series": ["Core levels after a step on α-cristobalite SiO₂(101) with 4.9 single silanols per nm²: first M(NtBu)₂(NMe₂)₂ binds at O–H and loses NMe₂ as HNMe₂; and in this step H₂O replaces the grafted group's NMe₂ with OH, releasing HNMe₂, changing the central atom M", "Core levels after a step on α-cristobalite SiO₂(101) with 4.9 single silanols per nm²: first a precursor of Mo binds at O–H and loses NMe₂ as HNMe₂; and in this step H₂O replaces the grafted group's NMe₂ with OH, releasing HNMe₂, changing the rest of the precursor", "Core levels after a step on α-cristobalite SiO₂(101) with 4.9 single silanols per nm²: first Mo(NtBu)₂(NMe₂)₂ binds at O–H and loses NMe₂ as HNMe₂; and in this step HY replaces the grafted group's NMe₂ with Y, releasing HNMe₂, changing the molecule HY"], "slab": "The slab was cut from the bulk crystal, with two sheets of tetrahedra. Its lowest layers are held at the bulk's places, and their cut bonds are capped with H. Its top was annealed with the learned potential PET-MAD-S 1.6, and r²SCAN+rVV10 then chose among several forms. Here its cell has 65 O, 32 Si, 34 H, Mo, 8 C and 2 N in all, on 1.63 nm², which makes 0.61 of the added species per nm².", "definition": "A binding energy is the energy that takes one electron out of that atom's core shell, with the other electrons relaxed and the nuclei held, as in the main line of an X-ray photoelectron spectrum (XPS). It counts from the clean face's vacuum level, with the substrate's own lines held where they are on the clean face, as spectra are aligned in practice. A measured spectrum counts from the sample's Fermi level, and so lies several eV lower, so it's the distances between the lines here, the substrate's included, that compare with one. A shift is this line less the other, so that a positive one is a higher binding energy. Its initial-state part is the change in the depth of the shell's Kohn–Sham level without a hole, and its final-state part is the rest, which is negative where the hole is better screened. Satellites, multiplets and vibrations are left out.", "method": "Plane-wave PAW DFT in VASP 6.6.1, in r²SCAN, HSE06 and PBEsol, all on that one structure, with a cutoff of 450 eV, real-space projectors, Gaussian smearing of 0.05 eV, the Γ point, and the Coulomb kernel cut off across the vacuum. The PAW files are O, Si_GW, H, Mo_sv, C and N_GW. Each energy is the difference of two self-consistent total energies, with and without the hole (ΔSCF). The hole is spherical and has no spin, and the rest of the core is frozen. The runs have no spin. The electron leaves the slab. Our own classical correction turns the thin slab, with a hole in every cell, into a thick solid with one hole. It treats the hole as a charge in a layered dielectric (after Komsa and Pasquarello, Phys. Rev. Lett. 110, 095505, 2013), whose permittivity is the slab's own answer to a field in r²SCAN. With a hole the bands' fillings are held, with few or no empty bands, so VASP's warnings of too few bands and of their order are expected. The energy is minimised until a step gains under 3 meV, or for at most 16 steps (twice, if those still gain over 30), in PBEsol from the ground state's orbitals, and then in each other functional from the last one's. That aims at the state which grows out of the ground state, though where the hole pulls an empty level down, electrons can drift into it. Charges are Bader's, from critic2, and count the hole's own. They're only a rough guide to a shift, since a hole makes its atom's basin swell, and the border between two atoms of one element moves easily. So a species' gain of Bader electrons overstates what the hole draws from the slab, most of all where its atom is bonded to the surface. A bond here is a distance within about 0.4 Å of the sum of two covalent radii.", "scale": "", "known_errors": "Our lab check was on OH, water and small molecules on oxides, half of them on TiO₂. r²SCAN missed 14 measured shifts between two lines of one element in one sample by 0.30 eV on average, or 11% of their mean size (HSE06 by 0.31 eV and PBEsol by 0.29 eV), and by 1.1 at most, and had the right sign in 14 of the 14 of 0.2 eV or more. It missed 4 distances between lines of unlike elements by 0.34 eV on average, or 0.16% (HSE06 by 0.26 eV and PBEsol by 0.53 eV), and by 0.5 at most. That met our own marks. It had no case like this one, with such a species on this sort of substrate, so these values' errors may be larger. A transition metal's own line in a compound is less sure: r²SCAN missed 6 measured shifts of Ti, Cr, Fe and Co between gases by 0.45 eV on average, or 18% (HSE06 by 0.30 eV). The scale of Mo is set in a metallic crystal, and carries over to other materials less well. On such scales r²SCAN's binding energies of gases were off from measurements by -0.1 to +0.1 eV for Sn, -1.2 to -0.3 eV for Ti, -1.1 to -0.3 eV for Cr, +0.3 to +0.4 eV for Fe and +0.2 to +0.9 eV for Co (at most 0.3%), and no other element was tested. A distance between such a line and another element's has that error too, and shifts between like compounds should be surer. On the molecules by which we chose the PAW files, r²SCAN's shifts differed on average from those of all-electron PySCF, whose whole core relaxes, by 0.17 eV for Mo (3%; 4 molecules; 0.04 eV in the final-state part alone), 0.03 eV for O (2%; 8 molecules; 0.05 eV in the final-state part alone), 0.04 eV for N (1%; 8 molecules; 0.02 eV in the final-state part alone), 0.05 eV for C (1%; 10 molecules; 0.03 eV in the final-state part alone) and 0.18 eV for Si (7%; 6 molecules; 0.11 eV in the final-state part alone). In tests on a few insulators and semiconductors, a line moved by 0.03 eV on average and 0.16 at most with the holes twice as far apart, at the same coverage (21 holes, in PBEsol); by 0.03 eV on average and 0.10 at most with a thicker slab (9 holes, in PBEsol); by 0.01 eV on average and 0.08 at most with a finer k-mesh (15 holes, in PBEsol); by 0.03 eV on average and 0.13 at most with a cutoff of 600 eV and exact projectors (9 holes, in r²SCAN). Between our thin slabs of one compound, the distance of the substrate's own lines from each other varies by up to about 0.4 eV (0.7 in SrTiO₃). No shift of a surface species from a free molecule was checked against measurements, and such a one also has the error of the face's vacuum level. The lines are for this coverage, and include the field of the species in the other cells. In three PBEsol tests outside metals, a quarter of the coverage moved a line by 0.14 to 0.37 eV, or 14 to 27% of the species' change to the vacuum level. A line also depends on its structure: bonds 0.02 Å shorter moved one molecule's Hf 4f by 0.22 eV.", "substrate": {"about": "Its own lines are of a hole on one atom near the clean slab's middle, which is only 4 Å under its outermost atoms, moved by their initial-state shifts to the mean of that element's atoms there.", "binding_energy_eV": {"Si 2p3/2": {"r²SCAN": 108.64, "HSE06": 108.69, "PBEsol": 108.4}, "O 1s": {"r²SCAN": 537.97, "HSE06": 537.95, "PBEsol": 537.94}}, "electronic_permittivity_in_the_slab's_middle_in_r²SCAN": 2.2, "change_of_the_vacuum_level_from_the_clean_face's_in_r²SCAN_eV": -0.68}, "lines": [{"line": "Mo 3d5/2", "atom": "Mo1", "which_is": "Mo in C8H19MoN2O, bonded to 2 N and O, and to O of the surface", "atoms_like_it_with_itself": 1, "bond_lengths_ang": {"N": [1.72, 1.75], "O": [1.95], "surface O": [1.91]}, "height_over_the_clean_face's_outermost_heavy_atom_ang": 1.2, "binding_energy_eV": {"r²SCAN": 236.79, "HSE06": 237.39, "PBEsol": 236.39}, "shifts": [{"from": "free Mo(NtBu)2(NMe2)2's Mo bonded to 4 N", "eV": {"r²SCAN": 1.61, "HSE06": 1.64, "PBEsol": 1.56}, "initial-state_part_in_r²SCAN_eV": 1.9, "final-state_part_in_r²SCAN_eV": -0.29}], "in_r²SCAN": {"bader_charge_without_and_with_the_hole_e": [2.37, 2.07], "species'_gain_of_bader_electrons_with_the_hole": 0.25, "correction_for_the_hole's_images_already_included_eV": 2.26}}, {"line": "O 1s", "atom": "O2", "which_is": "O in C8H19MoN2O, bonded to H and Mo", "atoms_like_it_with_itself": 1, "bond_lengths_ang": {"H": [0.96], "Mo": [1.95]}, "hydrogen_bonds": ["accepted from O, 1.76 Å from the H"], "height_over_the_clean_face's_outermost_heavy_atom_ang": 1.4, "binding_energy_eV": {"r²SCAN": 537.73, "HSE06": 537.72, "PBEsol": 537.76}, "shifts": [{"from": "the substrate's own line", "eV": {"r²SCAN": -0.24, "HSE06": -0.23, "PBEsol": -0.18}, "initial-state_part_in_r²SCAN_eV": 0.29, "final-state_part_in_r²SCAN_eV": -0.53}, {"from": "free H2O's O bonded to 2 H", "eV": {"r²SCAN": -2.17, "HSE06": -2.18, "PBEsol": -2.14}, "initial-state_part_in_r²SCAN_eV": 0.88, "final-state_part_in_r²SCAN_eV": -3.05}], "in_r²SCAN": {"bader_charge_without_and_with_the_hole_e": [-1.21, -0.81], "species'_gain_of_bader_electrons_with_the_hole": 0.15, "correction_for_the_hole's_images_already_included_eV": 2.23}}, {"line": "N 1s", "atom": "N3", "which_is": "N in C8H19MoN2O, bonded to C and Mo", "atoms_like_it_with_itself": 1, "bond_lengths_ang": {"C": [1.45], "Mo": [1.75]}, "hydrogen_bonds": ["accepted from O, 2.20 Å from the H"], "height_over_the_clean_face's_outermost_heavy_atom_ang": 2.1, "binding_energy_eV": {"r²SCAN": 402.93, "HSE06": 403.07, "PBEsol": 403.09}, "shifts": [{"from": "free Mo(NtBu)2(NMe2)2's N bonded to C and Mo", "eV": {"r²SCAN": 0.85, "HSE06": 0.88, "PBEsol": 0.81}, "initial-state_part_in_r²SCAN_eV": 1.22, "final-state_part_in_r²SCAN_eV": -0.37}], "in_r²SCAN": {"bader_charge_without_and_with_the_hole_e": [-1.12, -1.05], "species'_gain_of_bader_electrons_with_the_hole": 0.19, "correction_for_the_hole's_images_already_included_eV": 2.25}}, {"line": "N 1s", "atom": "N4", "which_is": "N in C8H19MoN2O, bonded to C and Mo", "atoms_like_it_with_itself": 1, "bond_lengths_ang": {"C": [1.44], "Mo": [1.72]}, "height_over_the_clean_face's_outermost_heavy_atom_ang": 1.9, "binding_energy_eV": {"r²SCAN": 403.48, "HSE06": 403.63, "PBEsol": 403.62}, "shifts": [{"from": "free Mo(NtBu)2(NMe2)2's N bonded to C and Mo", "eV": {"r²SCAN": 1.41, "HSE06": 1.43, "PBEsol": 1.34}, "initial-state_part_in_r²SCAN_eV": 1.72, "final-state_part_in_r²SCAN_eV": -0.31}], "in_r²SCAN": {"bader_charge_without_and_with_the_hole_e": [-1.11, -1.03], "species'_gain_of_bader_electrons_with_the_hole": 0.18, "correction_for_the_hole's_images_already_included_eV": 2.25}}, {"line": "C 1s", "atom": "C5", "which_is": "C in C8H19MoN2O, bonded to N and 3 C", "atoms_like_it_with_itself": 2, "bond_lengths_ang": {"N": [1.45], "C": [1.53, 1.53, 1.53]}, "height_over_the_clean_face's_outermost_heavy_atom_ang": 3.2, "binding_energy_eV": {"r²SCAN": 291.41, "HSE06": 291.53, "PBEsol": 291.49}, "shifts": [{"from": "free Mo(NtBu)2(NMe2)2's C bonded to N and 3 C", "eV": {"r²SCAN": 0.42, "HSE06": 0.43, "PBEsol": 0.38}, "initial-state_part_in_r²SCAN_eV": 0.84, "final-state_part_in_r²SCAN_eV": -0.42}], "in_r²SCAN": {"bader_charge_without_and_with_the_hole_e": [0.47, -0.68], "species'_gain_of_bader_electrons_with_the_hole": 0.11, "range_of_the_like_atoms'_initial-state_shifts_from_this_one_eV": [0.0, 0.28], "correction_for_the_hole's_images_already_included_eV": 2.35}}, {"line": "C 1s", "atom": "C6", "which_is": "C in C8H19MoN2O, bonded to 3 H and C", "atoms_like_it_with_itself": 6, "bond_lengths_ang": {"H": [1.09, 1.09, 1.09], "C": [1.53]}, "height_over_the_clean_face's_outermost_heavy_atom_ang": 1.6, "binding_energy_eV": {"r²SCAN": 290.12, "HSE06": 290.16, "PBEsol": 290.11}, "shifts": [{"from": "free Mo(NtBu)2(NMe2)2's C bonded to 3 H and C", "eV": {"r²SCAN": 0.24, "HSE06": 0.24, "PBEsol": 0.19}, "initial-state_part_in_r²SCAN_eV": 0.79, "final-state_part_in_r²SCAN_eV": -0.55}], "in_r²SCAN": {"bader_charge_without_and_with_the_hole_e": [-0.03, -1.11], "species'_gain_of_bader_electrons_with_the_hole": 0.08, "range_of_the_like_atoms'_initial-state_shifts_from_this_one_eV": [-0.13, 0.19], "correction_for_the_hole's_images_already_included_eV": 2.24}}, {"line": "O 1s", "atom": "O7", "which_is": "surface O bonded to Si, and to Mo of the species", "atoms_like_it_with_itself": 1, "bond_lengths_ang": {"Si": [1.61], "species Mo": [1.91]}, "height_over_the_clean_face's_outermost_heavy_atom_ang": -0.5, "binding_energy_eV": {"r²SCAN": 536.87, "HSE06": 536.86, "PBEsol": 536.92}, "shifts": [{"from": "the substrate's own line", "eV": {"r²SCAN": -1.1, "HSE06": -1.09, "PBEsol": -1.02}, "initial-state_part_in_r²SCAN_eV": -0.13, "final-state_part_in_r²SCAN_eV": -0.97}], "in_r²SCAN": {"bader_charge_without_and_with_the_hole_e": [-1.4, -0.83], "correction_for_the_hole's_images_already_included_eV": 2.13}}], "agreement_of_the_functionals": {"shifts_whose_sign_they_agree_on": 8, "shifts_whose_sign_they_disagree_on": 0, "their_mean_span": "0.06 eV, or 6% of the shifts' mean size"}, "clean_face's_top_atoms'_binding_energies_in_r²SCAN_eV": ["O bonded to H and Si, 0.3 Å deep: 538.52", "O bonded to 2 Si, 1.3 Å deep: 538.13", "O bonded to 2 Si, 1.9 Å deep: 538.04", "O bonded to 2 Si, 2.9 Å deep: 537.98"], "structure": {"about": "In Å, with z along the outward normal. The atoms with lines are numbered, and the rest of the species and the slab's nearest atoms follow.", "cell_ang": [[12.857, 0.0, 0.0], [-2.052, 12.692, 0.0], [0.0, 0.0, 24.0]], "atoms": ["Mo1 0.00 0.00 0.00", "O2 -1.67 0.98 0.16", "N3 1.24 0.86 0.89", "N4 -0.30 -1.55 0.68", "C5 2.21 0.96 1.96", "C6 -1.53 -3.59 0.40", "O7 0.71 -0.35 -1.73", "C 3.28 1.97 1.52", "C 1.49 1.47 3.21", "C 2.85 -0.40 2.22", "H 4.03 2.09 2.30", "H 2.83 2.94 1.32", "H 3.78 1.61 0.62", "H 0.72 0.75 3.52", "H 2.20 1.60 4.03", "H 1.00 2.42 3.01", "H 3.36 -0.75 1.33", "H 2.09 -1.13 2.51", "H 3.58 -0.33 3.03", "C -0.59 -2.94 2.65", "C -0.36 -2.92 1.14", "C 0.96 -3.61 0.78", "H 0.23 -2.45 3.17", "H -1.52 -2.42 2.90", "H -0.66 -3.97 3.00", "H 1.14 -3.54 -0.30", "H 1.79 -3.15 1.30", "H 0.91 -4.66 1.04", "H -2.47 -3.10 0.65", "H -1.59 -4.64 0.68", "H -1.38 -3.52 -0.68", "H -2.43 0.42 0.34", "Si 0.63 -1.20 -3.10", "H -2.37 2.19 -0.91", "H 1.18 2.49 -0.58", "O 1.27 -0.22 -4.23", "H 4.16 -1.25 -1.14", "O -0.88 -1.65 -3.46", "O 1.46 -2.58 -3.02", "O 4.42 -0.32 -1.15", "O -2.89 2.67 -1.59", "O 0.37 -4.97 -2.55", "O -1.21 -6.72 -1.21", "O -2.21 -5.13 -2.99", "O 0.51 2.92 -1.13", "O -4.94 -3.53 -1.20", "Si 2.03 1.21 -4.11", "H -4.69 -4.46 -1.12", "O 3.19 1.19 -2.98", "Si -0.89 -5.99 -2.63", "O -3.35 -1.82 -2.55", "Si 1.38 -4.13 -3.49", "O -2.22 0.54 -3.06", "O 1.00 2.39 -3.71", "Si 4.54 0.37 -2.61", "H -3.56 -6.91 -1.23"]}, "run_times": ["the ground state of a slab in VASP, in PBEsol and then r²SCAN and then HSE06, with its answer to a field (142 atoms): 1,832 s on 16 vCPUs (AMD EPYC).", "a core hole of a slab in VASP, in PBEsol and then r²SCAN and then HSE06, 7 runs (142 atoms): 856 to 1,444 s each on 16 vCPUs (AMD EPYC, Intel Xeon)."]}